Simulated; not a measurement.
{"formula": "CaGeO3", "space_group": "Pnma", "property": "relaxed structure and ground state", "method": {"name": "PBE0", "program": "dft", "in_general": "The crystal is relaxed with density functional theory in a plane-wave PAW code, using PBE0, a hybrid functional with a quarter of exact exchange, with spin. DFT starts from a learned potential's guess (PET-MAD or PET-OMat) where that lies near the starting structure, and from the starting structure too where the guess goes far. A few collinear magnetic orders are tried wherever a moment survives, and the relaxation keeps the starting symmetry unless such an order lowers it. All this is at 0 K, for perfectly ordered crystals, without zero-point energy, spin–orbit coupling, a Hubbard U or long-range dispersion forces. Here r²SCAN relaxes each crystal first and searches its magnetic orders. PBE0 then relaxes it again on a coarser k-mesh, and its energy is corrected to the usual mesh by the change that r²SCAN shows between the two. In HSE06, where we tested it, that leaves an error of about 2 meV per atom in an insulator, and up to 20 in a metal. Where both functionals give a crystal no moments and a gap of over 0.15 eV, and r²SCAN shows that the coarser mesh displaces its structure, that is corrected in the same way.", "caveats": ["Here k is in the reciprocal axes of the conventional cell. PBE0 is meant for wide gaps. In our tests, those that it put under 5 eV were 0.5 eV too wide on average, though ZnO's and AgCl's were a little too narrow."]}, "values": {"volume_Å3_per_atom": 10.32, "density_g_per_cm3": 5.17, "formation_energy_eV_per_atom": -2.316, "band_gap_eV": 4.65, "least_direct_gap_eV": 4.71, "magnetic_order": "none"}, "structure": {"cell": {"a": 5.281, "b": 7.44, "c": 5.255}, "sites": [["Ca", "4c", 0.0343, 0.25, 0.4932], ["Ge", "4a", 0, 0, 0], ["O", "4c", 0.4879, 0.25, 0.5667], ["O", "8d", 0.215, 0.5347, 0.7141]], "relaxed_in": "PBE0", "starting_structure": "a calculated one from the Materials Project", "before_relaxation": {"space_group": "Pnma", "cell": {"a": 5.374, "b": 7.553, "c": 5.332}, "sites": [["Ca", "4c", 0.0399, 0.25, 0.4917], ["Ge", "4a", 0, 0, 0], ["O", "4c", 0.484, 0.25, 0.5737], ["O", "8d", 0.2121, 0.5384, 0.7104]]}}, "notes_on_the_results": {"notes": ["Relaxed CaGeO₃: space group Pnma, 20 atoms in the primitive cell, 10.32 Å³ per atom, 5.17 g/cm³", "Neighbours: Ca has 10 O (8 at 2.33 to 2.60 and 2 at 2.91 to 2.95 Å) [2 more O at 3.11 Å]. Ge has 6 O (2 at 1.89 and 4 at 1.90 Å) [GeO₆ octahedron]. O1 has 2 Ge at 1.89 Å (158° apart) and 4 Ca (2 at 2.33 to 2.43 and 2 at 2.91 to 2.95 Å). O2 has 2 Ge at 1.90 Å (158° apart) and 3 Ca (1 at 2.34, 1 at 2.54 and 1 at 2.60 Å). The shortest Ca–Ge distance is 3.08 Å, Ca–Ca 3.68 Å and Ge–Ge 3.72 Å.", "Formation energy: −2.316 eV per atom, from fcc Ca (space group Fm-3m), Ge (space group Fd-3m) and O₂ molecules.", "Magnetism: no moments.", "r²SCAN had relaxed the crystal to 10.36 Å³ per atom.", "Band gap (PBE0): 4.65 eV, indirect, from the zone-boundary point k = (0.5, 0, 0.5) to Γ. The least direct gap is 4.71 eV, at Γ. On this structure r²SCAN's gap is 2.90 eV, and its least direct gap is 2.98 eV. Here k is in the reciprocal axes of the conventional cell. PBE0 is meant for wide gaps. In our tests, those that it put under 5 eV were 0.5 eV too wide on average, though ZnO's and AgCl's were a little too narrow."]}, "run_times": {"this_calculation": ["r²SCAN single point, 4 runs (20 atoms): from 4 s (24 k-points) to 21 s (200 k-points) on 4 vCPUs (AMD EPYC), summing to 55 s.", "r²SCAN relaxation (20 atoms, 54 k-points, 5 steps): 5 s on 16 vCPUs (AMD EPYC).", "PBE0 relaxation (20 atoms, 24 k-points, 4 steps): 33 s on 16 vCPUs (AMD EPYC).", "r²SCAN single point with band energies (20 atoms, 54 k-points, bands at 81 k-points): 14 s on 16 vCPUs (Intel Xeon).", "r²SCAN single point with band energies (20 atoms, 54 k-points, bands at 16 k-points): 8 s on 4 vCPUs (AMD EPYC).", "PBE0 single point (20 atoms, 54 k-points): 27 s on 16 vCPUs (Intel Xeon).", "Together these used 25 vCPU-minutes."]}}